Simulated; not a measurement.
{"formula": "Pb2Sb2O7", "space_group": "Ima2", "property": "Bader charges", "method": {"name": "r²SCAN, with Bader's analysis of the density", "program": "our DFT code", "known_error": "In our tests on over 100 crystals, our DFT code's and VASP's mean charges of an element differed by 0.01 e in the median, and by about 0.3 e at most, in perchlorates, where our DFT code's match a calculation with all the electrons."}, "notes": ["A Bader charge is not an oxidation state: in a salt it's usually smaller, and in an alloy it also counts how the atoms share the space.", "Our own script averages the atoms' charges, and gives any maximum of the density on a bond between two like atoms of a non-metal or metalloid to those atoms.", "The values leave out spin–orbit coupling.", "The remaining notes are on the crystal's structure and ground state.", "The gap in r²SCAN is typically 20 to 30% too narrow, by our tests."], "values": {"mean_charges_e": {"Pb": 1.45, "Sb": 3.08, "O": -1.29}, "mean_basin_volumes_Å3": {"Pb": 20.9, "Sb": 9.1, "O": 13.6}}, "structure": {"cell": {"a": 10.47, "b": 7.903, "c": 7.505}, "sites": [["Pb", "4a", 0, 0, 0], ["Pb", "4b", 0.25, 0.2072, 0.2797], ["Sb", "4a", 0, 0, 0.5134], ["Sb", "4b", 0.25, 0.7477, 0.2613], ["O", "4b", 0.25, 0.6587, 0.5122], ["O", "8c", 0.0891, 0.2136, 0.5063], ["O", "8c", 0.1159, 0.577, 0.2132], ["O", "8c", 0.1215, 0.572, 0.8142]], "relaxed_in": "r²SCAN", "starting_structure": "a calculated one from the Materials Project"}, "ground_state": {"method": "r²SCAN", "program": "our DFT code", "energy_above_hull_meV_per_atom": 4, "magnetic_order": "none"}, "run_times": {"this_property": ["Our DFT code, r²SCAN single point with Bader charges (22 atoms, 5×5×5 k-mesh): 55 s on 4 vCPUs (AMD EPYC)."]}}